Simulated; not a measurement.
{"formula": "Ca4Au5Ge3", "space_group": "Cm", "property": "orbital make-up of the electronic states", "method": {"name": "r²SCAN, with Löwdin's projections of the states", "program": "our DFT code", "known_error": "In our tests on 61 crystals, our DFT code and VASP agreed within 0.05 eV on a centre and 1 point on a share nine times in ten, but another choice of orbitals often changes a share by 10 to 60% of itself, and typically moves a centre by 0.1 eV, or by 0.3 for an early metal's d and 0.7 for a metal's p."}, "notes": ["Our DFT code projects the states on free atoms' orbitals, made orthogonal by Löwdin's method, and our own script averages over energy, so counts and shares are approximate.", "A shell's centre is the mean energy of the middle 80% of its filled states, over all its element's atoms, and its marks are the means around their 10% and 90% points. Its count includes its share of the bonds, so a formally empty shell has one too.", "Energies are from the Fermi level, and states are counted down to −12 eV, or −17 for Ge 4s and Ge 4p. A shell may have gaps between its marks, so its centre is a mean and needn't be a level. Weight in a distant band can pull a mark far out, and the centre too.", "Densities of states are of both spins, and are converged to about 5%, except beside narrow peaks and in dips. Those at the Fermi level are averaged over about 0.1 eV, so beside a steep edge they take in its tail.", "The rest of the states lies in shells that aren't named, such as most elements' outer s, or in no orbital, as between the atoms. Most metals' empty p shells aren't projected on, so their neighbours' counts and shares take in part of that weight.", "The empty d shell of Ca is projected on for the shares, and not for the counts.", "The d shell of Ca is wide enough to take in part of the neighbours' states, so its weight at the Fermi level can be too high.", "These states are calculated without spin–orbit coupling, which would split Au 5d."], "structure": {"cell": {"a": 10.682, "b": 4.525, "c": 10.648, "beta": 94.77}, "sites": [["Ca", "2a", 0, 0, 0], ["Ca", "2a", 0.2009, 0, 0.2829], ["Ca", "2a", 0.4941, 0, 0.4929], ["Ca", "2a", 0.7004, 0, 0.7884], ["Au", "2a", 0.1944, 0, 0.5786], ["Au", "2a", 0.4119, 0, 0.793], ["Au", "2a", 0.4931, 0, 0.1926], ["Au", "2a", 0.7163, 0, 0.0729], ["Au", "2a", 0.9043, 0, 0.3047], ["Ge", "2a", 0.2968, 0, 0.9984], ["Ge", "2a", 0.794, 0, 0.514], ["Ge", "2a", 0.9822, 0, 0.6939]], "relaxed_in": "r²SCAN", "starting_structure": "a calculated one from the Materials Project"}, "values": {"filled_shells": {"Au 5d": {"electrons_per_atom": 9.7, "centre_eV": -4.86, "lower_mark_eV": -5.8, "upper_mark_eV": -3.3}, "Ge 4s": {"electrons_per_atom": 1.6, "centre_eV": -8.65, "lower_mark_eV": -10.6, "upper_mark_eV": -2.8}, "Ge 4p": {"electrons_per_atom": 3.5, "centre_eV": -2.96, "lower_mark_eV": -6.1, "upper_mark_eV": -0.6}}, "states_at_the_fermi_level_per_eV_per_atom": 0.35, "mean_states_per_eV_per_atom_in_ranges_from_the_fermi_level": {"−1.5 to 0 eV": 0.37, "−0.3 to 0 eV": 0.28, "0 to 0.3 eV": 0.29, "0 to 1.5 eV": 0.34}, "shares_at_the_fermi_level_percent": {"Ca 3d": 32, "Ge 4p": 27, "Au 5d": 7, "Ge 4s": 2, "the rest": 32}, "states_at_the_fermi_level_per_eV_per_atom_of_its_element": {"Ca 3d": 0.33, "Au 5d": 0.062, "Ge 4s": 0.025, "Ge 4p": 0.38}}, "ground_state": {"method": "r²SCAN", "program": "our DFT code", "energy_above_hull_meV_per_atom": 2, "magnetic_order": "none"}, "notes_on_the_results": {"notes": ["Within 1.5 eV of the Fermi level the density of states, per eV and atom and averaged over about 0.1 eV, is highest (0.56) at +1.25 eV. Within 1.5 eV of the Fermi level it is lowest (0.22) at +0.35 eV."]}, "run_times": {"this_property": ["Our DFT code, r²SCAN single point with density of states, 2 runs (12 atoms, 324 k-points, 1,792-point k-mesh for the density of states): 2.3 min each on 16 vCPUs (AMD EPYC).", "Of these, the runs added for the analysis of the shells (methods run: r²SCAN) used 37 vCPU-minutes.", "Of these, the runs added for the analysis of the Fermi level (methods run: r²SCAN) used 37 vCPU-minutes.", "A calculation may also rest on runs that weren't added for it."]}}